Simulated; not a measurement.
{"formula": "Ti6RhC4", "space_group": "Cmcm", "property": "relaxed structure and formation energy", "method": {"name": "r²SCAN", "program": "dft", "known_error": "On alloys and other crystals with few anions or none in our tests, it missed measured formation enthalpies by 0.05 eV per atom and volumes by 1.5% on average. Its competing phases and elements may have used any of our builds. Put on one zero, their energies agreed within 0.13 meV per atom in nine of ten, but about one magnetic run in fifty ended in another state."}, "notes": ["A learned potential took the relaxation's first steps, and DFT finished it. No distortion of lower symmetry was looked for, except any that an order of spins or orbitals brings, so the crystal may be unstable against one.", "The hull is built from a list of measured and predicted phases of these elements, in the same method. Most of those were relaxed by a learned potential and then loosely by DFT, which in a few left the potential's cell as it was.", "In our tests the cohesive energies of 22 transition metals missed by 0.4 eV per atom on average, and a compound carries its elements' errors in proportion.", "The states at the Fermi level are averaged over about 0.1 eV.", "A label such as Ti1 counts that element's sites, in the structure's order.", "The formation energy is relative to ω-Ti (lower in r²SCAN than its usual form), fcc Rh and graphite.", "Our list of phases has no other structure of this formula, so none was compared."], "values": {"formation_energy_eV_per_atom": -0.904, "energy_above_hull_meV_per_atom": 39, "cohesive_energy_eV_per_atom": 6.72, "band_gap_eV": 0.0, "states_at_fermi_level_per_eV_per_atom": 0.31, "unenhanced_sommerfeld_coefficient_mJ_per_K2_per_mol_of_atoms": 0.73, "density_g_per_cm3": 5.58, "volume_Å3_per_atom": 11.86, "magnetic_order": "none", "dimensions_of_bonding": 3, "is_polar": false, "nearest_neighbours_Å": {"Ti–C": 2.07, "Ti–Rh": 2.46}, "neighbours": {"Ti1": "6 C (4 at 2.20 and 2 at 2.21 Å) and 12 Ti at 2.92 to 3.12 Å [TiC₆ octahedron]", "Ti2": "2 C at 2.20 Å (146° apart), 3 Rh (2 at 2.46 and 1 at 3.25 Å) and 10 Ti (4 at 3.02, 2 at 3.08 and 4 at 3.31 Å)", "Ti3": "5 C (1 at 2.11, 2 at 2.18 and 2 at 2.19 Å), 12 Ti at 2.97 to 3.31 Å and 1 Rh at 3.08 Å", "Ti4": "3 C (1 at 2.07 and 2 at 2.10 Å), 2 Rh at 2.59 Å and 10 Ti at 2.92 to 3.33 Å", "Rh": "9 Ti (6 at 2.46 to 2.59 and 3 at 3.08 to 3.25 Å) and 2 Rh at 3.08 Å", "C1 and C2": "6 Ti at 2.07 to 2.21 Å"}, "lowest_mixture_of_other_formulas": [{"formula": "Ti6C5", "space_group": "C2/m", "share_of_atoms": 0.8, "formation_energy_eV_per_atom": -0.984, "structure_is_from": "Alexandria"}, {"formula": "TiRh", "space_group": "Cmcm", "share_of_atoms": 0.145, "formation_energy_eV_per_atom": -0.814, "structure_is_by_analogy": true}, {"formula": "Ti2Rh", "space_group": "I4/mmm", "share_of_atoms": 0.054, "formation_energy_eV_per_atom": -0.667, "structure_is_from": "the Materials Project"}], "energy_above_that_mixture_meV_per_atom": 39}, "structure": {"cell": {"a": 3.075, "b": 10.321, "c": 16.44}, "sites": [["Ti", "4a", 0, 0, 0], ["Ti", "4c", 0, 0.1533, 0.25], ["Ti", "8f", 0, 0.2758, 0.5772], ["Ti", "8f", 0, 0.4598, 0.1487], ["Rh", "4c", 0, 0.8389, 0.25], ["C", "8f", 0, 0.0915, 0.1218], ["C", "8f", 0, 0.3614, 0.0392]], "relaxed_in": "r²SCAN", "before_relaxation": {"source": "a calculated one from the Alexandria database", "space_group": "Cmcm", "cell": {"a": 3.082, "b": 10.368, "c": 16.509}, "sites": [["Ti", "4a", 0, 0, 0], ["Ti", "4c", 0, 0.1512, 0.25], ["Ti", "8f", 0, 0.2754, 0.577], ["Ti", "8f", 0, 0.4603, 0.1481], ["Rh", "4c", 0, 0.8388, 0.25], ["C", "8f", 0, 0.092, 0.1218], ["C", "8f", 0, 0.3615, 0.039]]}}, "notes_on_the_results": {"notes": ["Through its 2 to 6 C, each Ti shares edges with 0 to 12 Ti, and corners with 6 to 10 Ti (Ti–C–Ti 89 to 180°). That count leaves out Rh.", "No lower state came from starting with parallel or opposed spins."]}, "run_times": {"relaxation_and_ground_state": ["The learned potential PET-MAD, first guess at the structure, which DFT may not use (22 atoms): 12 s on 4 vCPUs (AMD EPYC).", "r²SCAN single point, 2 runs (22 atoms): 32 s (160 k-points, light settings) and 37 s (40 k-points, spin-polarised) on 4 vCPUs (Intel Xeon).", "r²SCAN single point, 8 runs: from 17 s (22 atoms, 160 k-points, spin-polarised, light settings) to 67 s (44 atoms, 80 k-points, spin-polarised, light settings) on 16 vCPUs (Intel Xeon), summing to 4.2 min.", "r²SCAN relaxation (22 atoms, 160 k-points, 6 steps): 21 s on 16 vCPUs (Intel Xeon).", "r²SCAN single point with band energies (22 atoms, 216 k-points, bands at 170 k-points): 33 s on 16 vCPUs (Intel Xeon).", "Together these used 86 vCPU-minutes."]}}